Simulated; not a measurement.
{"property": "energy of a planar fault", "host": "ZnO", "host_structure": "wurtzite", "fault": "inclusion of four cubically stacked layers on (0 0 0 1)", "series": ["The inclusion of four cubically stacked layers on (0 0 0 1) in wurtzite crystals", "Planar faults in wurtzite ZnO"], "definition": "The energy is the excess over the perfect crystal, for each unit of the fault's area. The energy is the whole inclusion's, with both its faces.", "method": "r²SCAN, with plane waves and PAW, in a periodic cell of 40 atoms with no vacuum, and one fault in its 52 Å. The stacking defines the structure, so none was searched for. The atoms and the cell relaxed along the normal, keeping the threefold symmetry. The plane waves faded out smoothly about a cutoff of 540 eV, with Gaussian smearing of 0.01 eV, and energies are taken to zero width. It was relaxed on 8×8×1 (generalised) k-points, and its energy is on 14×14×1 (generalised). The DFT code's search for lower electronic states ran on each final structure, and included magnetic ones. HSE06, PBEsol and LDA repeated it as single points on r²SCAN's structures, at 510, 510 and 510 eV. The structures were scaled by 0.999 for PBEsol and 0.986 for LDA, which brings the pure host to that functional's own volume. HSE06 took the coarser mesh, and its energies add r²SCAN's change from that to the finer one. TASK gave band edges alone. There is no spin–orbit coupling, and no vibration or temperature. Neighbours are listed out to 2.40 Å, or to 1.22 times the nearest one's distance if that is more.", "known_errors": "Against measured intrinsic, I2 and single Shockley faults in 20 semiconductors, the median error was 10% (6 mJ/m²) in r²SCAN, 11% in HSE06, 18% in PBEsol and 29% in LDA. r²SCAN missed by a factor of 1.7 to 4.6 in ZnO, where it was low, and in GaN, InN, BeO, ZnS and ZnSe, where it was high. Other stackings' energies weren't checked. Cells half as long again moved 14 faults' energies by 1.2 mJ/m² (0.5%) on average, and at most by 9 (2.5%).", "fault_energy_mJ_per_m2": {"r2SCAN": 137, "HSE06": 163, "PBEsol": 107, "LDA": 103}, "agreement": "The methods agree on the sign. They span 60, or 47% of their mean size.", "band_edges": {"about": "These are one-electron levels of the repeated cell, with no exciton. Each shift is from the perfect crystal's edge, aligned by the atoms' potentials midway between faults, and a narrowing over the gap means that the bands overlap. r²SCAN looked for the edges at the crystal's valleys and along lines of the plane's zone, and the other functionals took its best k-points, which are in the cell's first two reciprocal vectors. A share is a level's within 9 Å of a fault's middle, where 35% of the atoms lie. A level that the fault binds weakly or repels depends on the faults' spacing, and on the field that their steps of potential leave between them. A shift away from the gap comes from the repetition, and a lone fault has none. Against 12 measured falls of an exciton's energy at stacking faults, HSE06's narrowing had a median error of 23% (0.03 eV). It was within 15% for six of seven faults in 4H-SiC and 78% too large for the (4,1) fault, and 31 to 52% too small in GaN, ZnO and GaAs. Other boundaries' levels weren't checked. Cells half as long again moved five narrowings by 0.02 eV (14%) on average, and more than doubled 3C-SiC's, which is polar.", "HSE06": {"perfect_gap_eV": 2.544, "narrowing_eV": 0.154, "last_filled_level": {"shift_eV": 0.085, "share_near_a_fault": 0.53, "k_in_the_plane": [0.0, 0.0]}, "first_empty_level": {"shift_eV": -0.069, "share_near_a_fault": 0.54, "k_in_the_plane": [0.0, 0.0]}}, "r2SCAN": {"perfect_gap_eV": 1.259, "narrowing_eV": 0.127, "last_filled_level": {"shift_eV": 0.072, "share_near_a_fault": 0.51, "k_in_the_plane": [0.0, 0.0]}, "first_empty_level": {"shift_eV": -0.055, "share_near_a_fault": 0.49, "k_in_the_plane": [0.0, 0.0]}}, "TASK": {"perfect_gap_eV": 2.234, "narrowing_eV": 0.184, "last_filled_level": {"shift_eV": 0.096, "share_near_a_fault": 0.52, "k_in_the_plane": [0.0, 0.0]}, "first_empty_level": {"shift_eV": -0.087, "share_near_a_fault": 0.58, "k_in_the_plane": [0.0, 0.0]}}, "agreement_on_the_narrowing": "The methods agree on the sign. They span 0.057, or 37% of their mean size."}, "rise_in_an_electron's_potential_energy_across_the_fault_towards_the_cation_face_eV": {"r2SCAN": -0.332, "HSE06": -0.377, "PBEsol": -0.286, "LDA": -0.291}, "at_the_fault_r2SCAN": {"energy_for_each_cell_of_the_plane_meV": 77.3, "area_of_that_cell_ang2": 9.07, "on_the_coarser_mesh_mJ_per_m2": 137, "expansion_along_the_normal_ang": 0.049, "before_relaxing_mJ_per_m2": 138, "layers_by_cubic_or_hexagonal_stacking": "hhhhhhhhcccchhhhhhhh", "nearest_inequivalent_atoms": [{"element": "Zn", "height_ang": -4.91, "stacking": "cubic", "neighbours_ang": "3 O at 1.972, 1 O at 1.982", "bader_charge_e": 1.29}, {"element": "O", "height_ang": -2.93, "stacking": "cubic", "neighbours_ang": "3 Zn at 1.972, 1 Zn at 1.982", "bader_charge_e": -1.28}, {"element": "Zn", "height_ang": -2.3, "stacking": "cubic", "neighbours_ang": "3 O at 1.972, 1 O at 1.982", "bader_charge_e": 1.28}, {"element": "O", "height_ang": -0.32, "stacking": "cubic", "neighbours_ang": "3 Zn at 1.972, 1 Zn at 1.982", "bader_charge_e": -1.28}, {"element": "Zn", "height_ang": 0.32, "stacking": "cubic", "neighbours_ang": "3 O at 1.972, 1 O at 1.982", "bader_charge_e": 1.28}, {"element": "O", "height_ang": 2.3, "stacking": "cubic", "neighbours_ang": "3 Zn at 1.972, 1 Zn at 1.982", "bader_charge_e": -1.28}, {"element": "Zn", "height_ang": 2.93, "stacking": "cubic", "neighbours_ang": "3 O at 1.972, 1 O at 1.982", "bader_charge_e": 1.28}, {"element": "O", "height_ang": 4.91, "stacking": "cubic", "neighbours_ang": "3 Zn at 1.972, 1 Zn at 1.982", "bader_charge_e": -1.29}]}, "perfect_crystal_r2SCAN": {"space_group": "P6_3mc (186)", "unstrained_cell_to_which_the_indices_refer": {"a_ang": 3.236, "b_ang": 3.236, "c_ang": 5.212, "alpha": 90.0, "beta": 90.0, "gamma": 120.0}, "bulk_modulus_at_fixed_shape_and_sites_GPa": 150, "unstrained_gap_eV": 1.26, "atoms": [{"element": "O", "neighbours_ang": "3 Zn at 1.971, 1 Zn at 1.979", "bader_charge_e": -1.29}, {"element": "Zn", "neighbours_ang": "3 O at 1.971, 1 O at 1.979", "bader_charge_e": 1.29}]}, "structure_r2SCAN": {"space_group": "R3m (160)", "cell_ang": [[3.236, 0.0, 0.0], [1.618, 2.802, 0.0], [-1.618, 0.934, 52.166]], "atoms_ang": ["Zn 0.000 0.000 -0.023", "O 1.618 2.802 1.954", "Zn 3.236 1.868 2.584", "O 3.236 1.868 4.560", "Zn 1.618 2.802 5.190", "O 1.618 2.802 7.167", "Zn 3.236 1.868 7.797", "O 3.236 1.868 9.774", "Zn 1.618 2.802 10.404", "O 1.618 2.802 12.381", "Zn 3.236 1.868 13.011", "O 3.236 1.868 14.987", "Zn 1.618 2.802 15.617", "O 1.618 2.802 17.594", "Zn 3.236 1.868 18.224", "O 3.236 1.868 20.201", "Zn 1.618 2.802 20.833", "O 1.618 2.802 22.814", "Zn 1.618 0.934 23.447", "O 1.618 0.934 25.428", "Zn 0.000 1.868 26.061", "O 0.000 1.868 28.043", "Zn 1.618 2.802 28.675", "O 1.618 2.802 30.657", "Zn 1.618 0.934 31.288", "O 1.618 0.934 33.265", "Zn 1.618 2.802 33.895", "O 1.618 2.802 35.872", "Zn 1.618 0.934 36.502", "O 1.618 0.934 38.479", "Zn 1.618 2.802 39.109", "O 1.618 2.802 41.085", "Zn 1.618 0.934 41.715", "O 1.618 0.934 43.692", "Zn 1.618 2.802 44.322", "O 1.618 2.802 46.299", "Zn 1.618 0.934 46.929", "O 1.618 0.934 48.906", "Zn 1.618 2.802 49.535", "O 1.618 2.802 51.512"]}, "run_times": ["r²SCAN relaxation of the perfect crystal, in the DFT code (4 atoms): 13 s on 8 vCPUs (AMD EPYC).", "r²SCAN relaxation of a fault, with single points of it and of the perfect crystal, in the DFT code (40 atoms): 363 s on 16 vCPUs (Intel Xeon 6975P-C).", "HSE06 single points on r²SCAN's structures, in the DFT code (40 atoms): 1,666 s on 16 vCPUs (AMD EPYC 9755).", "PBEsol search for the perfect crystal's volume, in the DFT code (4 atoms): 4 s on 8 vCPUs (AMD EPYC).", "PBEsol single points on r²SCAN's structures, in the DFT code (40 atoms): 274 s on 16 vCPUs (Intel Xeon 6975P-C).", "LDA search for the perfect crystal's volume, in the DFT code (4 atoms): 6 s on 8 vCPUs (AMD EPYC).", "LDA single points on r²SCAN's structures, in the DFT code (40 atoms): 264 s on 16 vCPUs (Intel Xeon 6975P-C).", "TASK single points on r²SCAN's structures, in the DFT code (40 atoms): 121 s on 16 vCPUs (AMD EPYC)."]}